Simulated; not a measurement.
{"material": "amorphous Al₆₁Si₃₉ oxynitride with 28% N", "family": "silicate glasses and oxynitrides", "design": {"base": "Si", "second": "Al", "second_percent": 61, "third": null, "third_percent": 0, "fourth": null, "fourth_percent": 0, "nitrogen": 28}, "nominal_atomic_percent": {"Al": 24.53, "N": 16.74, "O": 43.05, "Si": 15.68}, "method": "One cell of this glass, which learned potentials quenched from the melt and DFT then relaxed. One cell's values scatter about the glass's. Springs kept the hot anions from pairing. So fast a quench leaves more disorder than a real glass has, and the composition may really crystallise or unmix. VASP then calculated the cells in r²SCAN+rVV10 at one k-point, without spin. A cell counts as relaxed if no force is over 0.15 eV/Å. A learned potential proposes how the ions follow a strain or a field, and directions in which it slides are pinned. That can leave one cell's modulus a fifth too high. The moduli are Voigt's averages, an upper bound. Neighbours are counted within 1.32 times the cation's usual distance to its three nearest anions, and their means are over the cations. The mean bond length averages each kind of bond's median. The formation energy is from the elements' crystals and molecules, whose runs had their own cutoff and k-meshes, with no correction. The electrons' responses are plain r²SCAN's. The spectrum is of independent electrons on a finer mesh, with the empty bands raised by HSE06's shift. Tauc's line is fitted where α is 30,000 to 200,000 per cm, and no gap is given where it ends well below the cells' lowest transitions. The index is at 633 nm, from ε∞ in a finite field, with that spectrum's dispersion.", "check_against_measurements": {"summary": "Against measurements on dense films and bulk glasses of oxides and oxynitrides, this method's mean error, and its root-mean-square error in a change, were: density 1% low and 5% (45 cases); Young's modulus 18% low and 21% (29 cases); index 1% high and 3% (34 cases); dielectric constant κ 3% low and 37% (76 cases); Tauc gap 13% low and 23% (31 cases, and 1 with no value). Over amorphous materials of all sorts, they were 1% high and 2% for 50 bond lengths, and 1% high and 13% for 53 coordination numbers. No formation energy or thermal conductivity was compared.", "properties": {"density": {"bar": "met", "least_change_taken_as_resolved": "12%"}, "Young's modulus": {"bar": "missed, with an error in a change of 21% (23% among films), against a bar of 11% and 64% for predicting no change", "least_change_taken_as_resolved": "26%"}, "refractive index": {"bar": "missed, with an error in a change of 4.1% among films, against a bar of 3.5% and 19% for predicting no change", "least_change_taken_as_resolved": "7%"}, "dielectric constant κ": {"bar": "missed, with an error in a change of 37% (45% among films), against a bar of 15% and 90% for predicting no change", "least_change_taken_as_resolved": "45%"}, "Tauc gap": {"bar": "missed, with an error in a change of 23%, against a bar of 9% and 39% for predicting no change", "least_change_taken_as_resolved": "26%"}, "mean bond length": {"bar": "missed, with an error in a change of 2.7% among films, against a bar of 2% and 22% for predicting no change", "least_change_taken_as_resolved": "4%"}, "mean coordination number": {"bar": "missed, with an error in a change of 13% (15% among films), against a bar of 10% and 69% for predicting no change", "least_change_taken_as_resolved": "17%"}}}, "atoms_in_the_cell": {"Al": 25, "N": 17, "O": 44, "Si": 16}, "density_g_per_cm3": 2.975, "youngs_modulus_gpa": 151.681, "mean_coordination": 4.268, "mean_bond_length_angstrom": 1.773, "formation_energy_ev_per_atom": -2.53, "static_dielectric_constant": 8.103, "refractive_index": 1.747, "tauc_gap_ev": 5.521, "bulk_modulus_gpa": 111.107, "shear_modulus_gpa": 59.601, "electronic_dielectric_constant": 2.996, "hse06_gap_between_levels_at_gamma_ev": 4.475, "failures": [], "structure_from_the_learned_potential": {"cubic_cell_side_angstrom": 10.495, "positions_angstrom": {"Al": [[7.428, 4.281, 2.442], [8.109, 3.953, 6.933], [10.12, 1.185, 0.354], [4.444, 4.155, 1.469], [1.664, 7.674, 8.133], [8.425, 8.773, 7.65], [6.24, 2.112, 0.369], [8.552, 2.186, 3.953], [6.255, 9.591, 6.714], [10.237, 8.851, 10.404], [9.35, 10.167, 5.682], [1.034, 1.418, 5.69], [2.681, 7.707, 0.321], [2.01, 10.287, 9.047], [4.867, 3.697, 5.787], [1.723, 2.404, 2.767], [6.334, 6.365, 6.739], [8.463, 3.531, 9.824], [10.305, 1.887, 8.169], [5.719, 3.685, 8.281], [0.269, 4.864, 8.838], [1.887, 5.908, 5.36], [9.679, 6.514, 6.386], [5.767, 1.538, 2.856], [8.2, 7.37, 2.952]], "N": [[5.218, 0.073, 3.83], [4.104, 2.91, 7.548], [3.0, 8.644, 1.857], [9.719, 4.716, 0.008], [9.205, 3.789, 2.985], [5.277, 5.483, 5.414], [8.972, 0.416, 3.974], [1.515, 8.689, 9.843], [7.134, 8.85, 2.521], [0.492, 2.446, 1.353], [0.87, 2.741, 4.382], [0.105, 5.458, 5.237], [9.208, 10.119, 1.11], [4.994, 7.55, 3.435], [6.648, 8.024, 7.804], [2.571, 6.281, 3.694], [2.829, 0.971, 3.028]], "O": [[6.311, 8.642, 5.268], [1.873, 4.228, 8.827], [6.891, 9.2, 10.281], [3.066, 6.804, 9.063], [2.871, 0.439, 5.668], [7.885, 10.218, 6.773], [9.401, 8.254, 6.277], [5.635, 4.963, 2.598], [9.733, 3.666, 7.969], [2.032, 9.432, 7.48], [8.883, 3.274, 5.406], [0.749, 10.084, 2.421], [5.131, 0.272, 7.224], [9.998, 1.072, 6.657], [8.095, 5.974, 1.752], [6.952, 2.694, 3.4], [2.679, 4.606, 6.277], [9.013, 1.891, 9.642], [8.073, 5.758, 6.717], [9.999, 7.334, 0.691], [1.977, 7.553, 6.199], [2.867, 3.888, 2.307], [7.375, 4.096, 8.667], [9.615, 8.299, 3.33], [0.263, 6.441, 7.995], [4.416, 2.456, 4.591], [1.491, 2.28, 7.238], [0.679, 10.021, 5.275], [3.466, 0.685, 9.225], [6.437, 3.34, 6.61], [0.645, 5.17, 2.144], [7.337, 6.295, 4.018], [2.683, 8.964, 4.211], [6.688, 0.744, 1.376], [9.366, 9.063, 8.981], [5.762, 2.012, 9.203], [4.974, 2.484, 1.526], [2.908, 6.099, 1.056], [7.369, 3.425, 0.767], [7.838, 6.698, 9.773], [5.271, 7.177, 10.137], [0.667, 0.84, 9.418], [5.285, 5.524, 8.052], [4.608, 4.576, 10.231]], "Si": [[4.53, 1.343, 8.24], [2.198, 5.408, 2.333], [3.845, 0.939, 4.414], [4.455, 5.973, 9.386], [5.72, 6.067, 3.925], [10.25, 3.93, 1.587], [10.172, 3.988, 4.548], [6.652, 7.797, 9.506], [2.033, 9.281, 5.805], [5.918, 9.003, 3.727], [8.923, 6.226, 0.376], [7.471, 9.804, 1.182], [2.299, 9.912, 2.719], [3.361, 7.697, 3.251], [9.674, 9.851, 2.844], [2.507, 3.542, 7.504]]}}, "structure_relaxed_by_dft": {"cubic_cell_side_angstrom": 10.487, "positions_angstrom": {"Al": [[7.422, 4.28, 2.446], [8.101, 3.948, 6.929], [10.121, 1.183, 0.364], [4.437, 4.149, 1.461], [1.66, 7.672, 8.125], [8.411, 8.766, 7.64], [6.237, 2.109, 0.373], [8.548, 2.188, 3.951], [6.238, 9.582, 6.708], [10.228, 8.845, 10.389], [9.344, 10.165, 5.673], [1.03, 1.42, 5.69], [2.703, 7.705, 0.309], [2.012, 10.274, 9.048], [4.882, 3.69, 5.783], [1.727, 2.406, 2.766], [6.327, 6.369, 6.717], [8.454, 3.523, 9.813], [10.3, 1.881, 8.17], [5.714, 3.691, 8.287], [0.266, 4.866, 8.829], [1.886, 5.908, 5.359], [9.668, 6.513, 6.376], [5.762, 1.542, 2.861], [8.208, 7.352, 2.952]], "N": [[5.217, 0.071, 3.829], [4.099, 2.905, 7.552], [3.014, 8.643, 1.846], [9.709, 4.716, 0.006], [9.202, 3.794, 2.986], [5.268, 5.475, 5.409], [8.984, 0.424, 3.966], [1.51, 8.673, 9.836], [7.142, 8.84, 2.529], [0.497, 2.452, 1.352], [0.875, 2.745, 4.383], [0.103, 5.467, 5.222], [9.197, 10.112, 1.105], [4.991, 7.538, 3.417], [6.633, 8.022, 7.804], [2.565, 6.279, 3.688], [2.833, 0.971, 3.017]], "O": [[6.273, 8.614, 5.274], [1.871, 4.226, 8.836], [6.872, 9.186, 10.284], [3.057, 6.793, 9.043], [2.861, 0.448, 5.658], [7.868, 10.204, 6.752], [9.392, 8.251, 6.267], [5.629, 4.954, 2.587], [9.727, 3.661, 7.97], [2.04, 9.432, 7.476], [8.879, 3.278, 5.406], [0.755, 10.068, 2.391], [5.115, 0.268, 7.224], [9.988, 1.068, 6.66], [8.083, 5.957, 1.755], [6.949, 2.696, 3.401], [2.668, 4.615, 6.288], [9.011, 1.887, 9.64], [8.065, 5.757, 6.713], [9.957, 7.342, 0.695], [1.985, 7.55, 6.199], [2.864, 3.884, 2.302], [7.371, 4.097, 8.66], [9.623, 8.285, 3.327], [0.254, 6.443, 7.986], [4.423, 2.451, 4.588], [1.49, 2.276, 7.239], [0.675, 10.014, 5.272], [3.47, 0.681, 9.245], [6.435, 3.327, 6.612], [0.648, 5.177, 2.127], [7.335, 6.281, 4.016], [2.684, 8.958, 4.206], [6.686, 0.744, 1.383], [9.351, 9.058, 8.969], [5.766, 2.009, 9.197], [4.972, 2.482, 1.527], [2.928, 6.096, 1.052], [7.371, 3.419, 0.772], [7.807, 6.678, 9.766], [5.243, 7.174, 10.132], [0.675, 0.842, 9.42], [5.28, 5.522, 8.038], [4.618, 4.553, 10.205]], "Si": [[4.523, 1.344, 8.244], [2.2, 5.406, 2.327], [3.843, 0.936, 4.408], [4.442, 5.958, 9.37], [5.712, 6.057, 3.92], [10.24, 3.931, 1.585], [10.172, 3.991, 4.545], [6.629, 7.787, 9.502], [2.033, 9.277, 5.8], [5.912, 8.988, 3.722], [8.9, 6.216, 0.375], [7.465, 9.795, 1.186], [2.306, 9.907, 2.702], [3.359, 7.688, 3.237], [9.671, 9.841, 2.838], [2.507, 3.541, 7.506]]}}, "run_times": ["melt and quench on the learned potential PET-MAD-S 1.6 (with VASP's single points, to correct its pressure), 6 runs (102 atoms): 7,107 to 10,899 s each on 4 vCPUs (AMD EPYC).", "r²SCAN+rVV10 relaxation in VASP, 6 runs (102 atoms): 229 to 394 s each on 16 vCPUs (AMD EPYC).", "r²SCAN response to a field in VASP, 4 runs (102 atoms): 400 to 1,722 s each on 16 vCPUs (AMD EPYC, Intel Xeon).", "r²SCAN+rVV10 force constants in VASP, 4 runs (102 atoms): 457 to 597 s each on 16 vCPUs (AMD EPYC, Intel Xeon).", "r²SCAN+rVV10 elastic constants in VASP, 5 runs (102 atoms): 563 to 1,235 s each on 16 vCPUs (AMD EPYC, Intel Xeon).", "HSE06 levels in VASP, 4 runs (102 atoms): 86 to 411 s each on 16 vCPUs (AMD EPYC, Intel Xeon).", "r²SCAN optical spectrum in VASP, 4 runs (102 atoms): 428 to 700 s each on 16 vCPUs (AMD EPYC, Intel Xeon).", "r²SCAN+rVV10 elastic constants in VASP, with no result: 610 s on 16 vCPUs (Intel Xeon)."]}